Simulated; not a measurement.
{"formula": "MgNb3Ir4", "space_group": "P4/mmm", "property": "Bader charges", "method": {"name": "r²SCAN, with Bader's analysis of the density", "program": "our DFT code", "known_error": "In our tests on over 100 crystals, our DFT code's and VASP's mean charges of an element differed by 0.01 e in the median, and by about 0.3 e at most, in perchlorates, where our DFT code's match a calculation with all the electrons."}, "notes": ["Sites are numbered by element in the order of the structure's list, and are given only where an element's atoms differ by 0.05 e or more.", "A Bader charge is not an oxidation state: in a salt it's usually smaller, and in an alloy it also counts how the atoms share the space.", "Our own script averages the atoms' charges, and gives any maximum of the density on a bond between two like atoms of a non-metal or metalloid to those atoms.", "Electrons between the atoms, as in an electride, count as an atom's unless the density has a maximum there.", "The values leave out spin–orbit coupling."], "values": {"mean_charges_e": {"Mg": 1.6, "Nb": 1.31, "Ir": -1.38}, "charges_of_unlike_sites_e": {"Nb1": 1.27, "Nb2": 1.33, "Ir1": -1.51, "Ir2": -1.26}, "mean_basin_volumes_Å3": {"Mg": 5.0, "Nb": 12.5, "Ir": 20.8}}, "structure": {"cell": {"a": 2.915, "c": 14.755}, "sites": [["Mg", "1a", 0, 0, 0], ["Nb", "1b", 0, 0, 0.5], ["Nb", "2g", 0, 0, 0.2415], ["Ir", "2h", 0.5, 0.5, 0.122], ["Ir", "2h", 0.5, 0.5, 0.3716]], "relaxed_in": "r²SCAN", "starting_structure": "a calculated one from the Alexandria database"}, "ground_state": {"method": "r²SCAN", "program": "our DFT code", "energy_above_hull_meV_per_atom": 37, "magnetic_order": "none"}, "run_times": {"this_property": ["Our DFT code, r²SCAN single point with Bader charges (8 atoms, 676 k-points): 25 s on 4 vCPUs (AMD EPYC)."]}}